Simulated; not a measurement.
{"formula": "TiPt", "space_group": "Cmcm", "property": "electric field gradients and quadrupole couplings", "method": {"name": "r²SCAN", "program": "dft", "known_error": "These runs use's own PAW data, which differ from the ground state's."}, "notes": ["The gradients are for atoms at rest. Vzz is the tensor's principal value of largest size. A coupling is the size of eQVzz/h, for the isotope's tabulated quadrupole moment Q (Stone, IAEA, INDC(NDS)-0833, 2021).", "Spin–orbit coupling is left out, which can move the gradients at and beside Pt. In our tests it moved some heavy elements' by next to nothing, and Bi's in Bi₂Se₃ by over half.", "We haven't compared a gradient at Pt with measurement, so the known error doesn't cover it."], "caution": "Some of these results are doubtful; see the notes after them.", "values": {"sites": {"Ti": {"Vzz_1e21_V_per_m2": 1.37, "asymmetry": 0.38, "isotope": "49Ti", "quadrupole_coupling_size_MHz": 8.17, "highest_NQR_line_MHz": 1.73}, "Pt": {"Vzz_1e21_V_per_m2": 22.7, "asymmetry": 0.25, "Vzz_axis": "along a"}}}, "structure": {"cell": {"a": 3.038, "b": 9.95, "c": 4.257}, "sites": [["Ti", "4c", 0, 0.1457, 0.25], ["Pt", "4c", 0, 0.4072, 0.25]], "relaxed_in": "r²SCAN", "starting_structure": "a calculated one from the Alexandria database"}, "ground_state": {"method": "r²SCAN", "program": "dft", "energy_above_hull_meV_per_atom": 8, "magnetic_order": "none"}, "notes_on_the_results": {"notes": ["By Löwdin's projections in the DFT code, Pt's d orbitals hold 8.91 electrons, and dxy + dx²−y² − (dxz + dyz)/2 − dz² is −0.06, with z along the axis of Vzz. These counts move charge from anions to cations, so they compare only between sites with like neighbours, and to about 0.03 electron. A positive imbalance makes Vzz more positive, but uneven p orbitals, which aren't counted, often outweigh it.", "The gradient at Pt is what is left of large parts that cancel.", "At Ti, a coarser mesh of k-points may change the gradient by up to a quarter, or by 0.04 × 10²¹ V/m² where it is small.", "The remaining notes are on the crystal's structure and ground state.", "The crystal lies 8 meV per atom above another structure of this formula, one built by analogy in space group P2_1/m."]}, "run_times": {"this_property": ["r²SCAN single point with electric field gradients (4 atoms, 16,224 k-points): 6.9 min on 4 vCPUs (Intel Xeon).", "r²SCAN single point with electric field gradients on a coarser k-mesh as a check (4 atoms, 6,048 k-points): 89 s on 4 vCPUs (Intel Xeon).", "r²SCAN single point (4 atoms, 3,300 k-points): 36 s on 4 vCPUs (Intel Xeon).", "Together these used 36 vCPU-minutes."]}}